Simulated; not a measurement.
{"material": "amorphous C₅₈H₄₂ at 1.477 g/cm³", "nominal_atomic_percent": {"C": 58.0, "H": 42.0}, "how_its_cells_were_made": "Learned potentials (NEPs) cooled 6 melts of about 143 atoms (starting temperature 3700 to 4000 K) at 8.1 to 35 K/ps, at the stated density. Of several coolings of each, the amorphous one of lowest energy was annealed by the learned potential PET-MAD. The amorphous ones were 5 from NEP89. VASP, in r²SCAN+rVV10 without spin, then relaxed each glass's atoms at 0 K. Springs hindered gas molecules from forming while it was hot. The density is an input. So fast a quench leaves far more dangling bonds than a real film has, and the composition may really crystallise or unmix.", "remarks": ["Some of these results are doubtful; see the notes after them."], "cell": "Number 3 of 5. One cell's values scatter about the glass's.", "atoms_in_the_cell": {"C": 83, "H": 60}, "structure": {"method": "A learned potential's quench, last relaxed in r²SCAN+rVV10 by our DFT code.", "cubic_cell_side_angstrom": 10.593, "positions_angstrom": {"C": [[9.53, 8.16, 2.79], [6.14, 8.18, 8.28], [5.95, 2.83, 7.7], [0.82, 5.97, 1.69], [0.51, 4.89, 0.84], [0.97, 4.15, 6.27], [0.98, 5.84, 3.06], [1.06, 1.14, 9.31], [1.48, 1.01, 2.54], [5.17, 7.26, 8.78], [1.94, 8.29, 5.79], [1.28, 8.94, 9.5], [10.22, 4.85, 6.52], [7.03, 7.73, 7.14], [7.87, 2.48, 4.83], [1.7, 2.23, 3.21], [4.8, 2.45, 9.87], [5.93, 2.57, 9.13], [4.37, 8.95, 10.36], [7.06, 3.25, 5.63], [4.36, 1.18, 6.97], [8.67, 1.91, 1.16], [8.63, 1.77, 2.64], [3.3, 9.4, 0.69], [8.53, 5.88, 3.4], [0.99, 3.42, 2.81], [1.93, 4.52, 5.02], [4.83, 2.45, 0.76], [9.8, 1.26, 3.18], [9.54, 8.75, 8.37], [9.5, 3.33, 9.97], [7.19, 2.47, 9.82], [9.05, 9.21, 7.17], [4.73, 2.47, 6.88], [8.67, 7.03, 2.43], [4.98, 2.42, 3.48], [1.6, 8.13, 7.18], [2.96, 3.38, 5.18], [5.62, 10.01, 3.59], [2.01, 0.62, 10.15], [10.13, 4.36, 9.25], [7.13, 5.95, 0.77], [9.99, 1.29, 4.59], [3.36, 9.66, 4.32], [4.99, 5.97, 8.23], [7.14, 3.26, 7.09], [9.07, 1.89, 5.37], [6.24, 9.41, 8.88], [7.97, 7.07, 1.29], [0.2, 3.63, 1.47], [0.13, 8.19, 3.44], [1.25, 4.57, 3.62], [7.44, 9.44, 5.32], [0.18, 0.69, 2.31], [8.36, 2.93, 9.19], [6.18, 2.3, 1.41], [6.27, 2.31, 2.81], [4.34, 7.63, 9.87], [3.9, 3.47, 6.16], [2.64, 5.89, 5.26], [1.8, 7.11, 4.93], [2.72, 2.13, 4.36], [4.11, 5.09, 8.8], [7.57, 2.22, 3.43], [1.95, 9.81, 0.02], [4.27, 0.05, 3.95], [0.28, 5.2, 10.05], [0.98, 7.08, 3.86], [7.89, 8.79, 6.51], [4.08, 1.5, 3.94], [3.5, 6.67, 10.47], [10.55, 0.39, 8.92], [8.33, 3.49, 7.92], [2.39, 9.52, 5.34], [6.19, 9.34, 4.81], [1.97, 8.96, 8.17], [10.43, 9.55, 9.26], [3.41, 5.41, 9.97], [7.3, 2.23, 0.59], [9.46, 4.54, 7.86], [3.93, 6.05, 4.44], [5.35, 9.8, 9.9], [9.76, 2.94, 0.71]], "H": [[2.93, 6.92, 0.77], [10.37, 5.94, 6.48], [2.24, 1.41, 5.03], [0.78, 6.97, 1.27], [7.28, 5.81, 10.29], [9.14, 9.13, 2.49], [9.53, 4.62, 5.71], [9.74, 0.87, 8.39], [0.51, 9.18, 3.67], [2.79, 1.25, 10.53], [3.48, 0.83, 6.47], [5.46, 8.73, 5.35], [7.68, 6.93, 7.51], [4.41, 7.0, 4.67], [1.22, 9.73, 0.84], [10.45, 0.02, 1.52], [7.36, 5.0, 1.26], [4.01, 4.46, 6.56], [6.14, 3.62, 5.2], [2.89, 5.96, 6.32], [6.42, 7.27, 6.36], [2.16, 10.35, 6.0], [4.37, 3.39, 1.1], [5.45, 9.25, 2.81], [7.48, 5.62, 3.52], [3.1, 8.65, 1.47], [7.0, 10.11, 8.55], [8.92, 6.17, 4.38], [8.95, 0.96, 0.69], [0.63, 6.15, 9.69], [9.57, 10.07, 6.73], [4.92, 0.46, 7.54], [9.11, 7.86, 8.83], [5.57, 5.67, 7.37], [5.44, 0.2, 10.31], [9.06, 4.98, 3.08], [6.33, 0.12, 3.17], [3.83, 2.43, 9.39], [3.65, 8.68, 3.93], [8.15, 10.11, 4.84], [2.31, 0.37, 2.31], [3.71, 6.04, 3.36], [3.95, 4.13, 8.37], [8.87, 5.47, 8.0], [0.78, 3.07, 6.21], [2.78, 4.66, 10.44], [9.2, 1.92, 6.45], [4.66, 5.27, 4.64], [0.98, 7.27, 7.43], [0.25, 0.79, 5.02], [8.04, 7.96, 0.66], [3.65, 10.28, 1.23], [2.67, 9.77, 7.98], [1.61, 4.29, 7.14], [4.14, 1.7, 1.18], [9.9, 9.48, 10.23], [1.16, 7.92, 9.86], [4.56, 3.43, 3.42], [6.06, 6.15, 0.9], [1.13, 2.18, 9.01]]}}, "density": {"method": "It's an input.", "g_per_cm3": 1.48}, "pressure": {"method": "The static pressure at that density, in r²SCAN+rVV10 by our DFT code.", "known_error": "It was within 1.5 GPa of VASP's in 19 films. It depends on the quench, and isn't a prediction of a deposited film's stress.", "gpa": -0.1}, "thermal_conductivity": {"method": "Calculated by the harmonic theory of Allen and Feldman, in r²SCAN+rVV10 without spin, by our plane-wave PAW DFT code. That relaxed the cell's atoms again at its volume, to 0.003 eV/Å, and found its force constants by perturbation theory, at 500 eV and the k-point (¼, ¼, ¼). They were interpolated to 4×4×4 wavevectors. The long-ranged forces of the Born charges are left out in this cell, where the filled and empty levels at that k-point, which may be a defect's, lie within 0.5 eV, and the levels there are smeared by 0.05 eV. A mode's diffusivity sums its couplings to the others by the heat flux, and we gave that sum's delta function a Gaussian's standard deviation of 2.4 meV, which is four spacings of the lower half of the modes. The modes have Bose–Einstein statistics, and the structure is frozen at every temperature. Anharmonicity, the long free paths of sound waves, any electrons' heat and a film's interfaces are left out.", "known_error": "It failed its check, and can read far too low. For 17 films of silicon nitride, silicon and carbon at room temperature, it gave a median 0.7 of the measured value, and 0.4 to 1.0 for eight in ten. It told them apart no better than one constant does. Hydrogenated silicon came out at a third of the measured value, and a bulk diamond-like carbon at under a tenth. Three carbon films read 0.8 to 1.5 at room temperature, and 0.4 to 0.9 at 100 K.", "at_300_k_w_per_m_k": 0.637, "along_x_y_and_z_at_300_k_w_per_m_k": [0.72, 0.405, 0.785], "by_temperature_w_per_m_k": {"100 K": 0.253, "150 K": 0.369, "200 K": 0.473, "250 K": 0.562, "300 K": 0.637, "400 K": 0.75, "500 K": 0.826, "600 K": 0.879}}, "notes_on_the_results": {"remarks": ["1 of the 6 melts ended with crystallites or stacked layers, and is left out.", "The cells together hold free molecules, which a real film might lose: 1 C2H4, 4 CH4."]}, "run_times": ["r²SCAN+rVV10 relaxation, perturbation theory and Allen–Feldman sums in our DFT code (143 atoms): 652 s on 16 vCPUs (AMD EPYC)."]}